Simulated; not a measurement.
{"formula": "PbF2", "space_group": "Pnma", "property": "large polarons", "method": {"name": "r²SCAN, by Fröhlich's model and Feynman's solution of it, from the band masses, the Born charges and the vibrations at Γ", "program": "dft", "known_error": "In our tests on six simple semiconductors and halides, the electrons' coupling lay within 20% of the value that follows from measurements in five (listed by Devreese, arXiv:cond-mat/0004497) and was half of it in CuCl (whose measured phonon we took from memory), and holes, edges of d or f bands and compounds of Pb, Bi or Po weren't tested."}, "notes": ["Spin–orbit coupling is left out. Where an edge is made of the levels of Pb, other than s levels, it can change that carrier's mass severalfold, and the other values change with the mass.", "Masses are in electron masses, at the polar phonons' energy from each band edge, and α is the Fröhlich coupling. The model leaves out short-range forces, which can trap a carrier whatever its α.", "Here k is in the reciprocal vectors of the cell that is given.", "The remaining notes are on the crystal's structure and ground state.", "Without spin–orbit coupling, the gap in r²SCAN of a halide of Tl or Pb is typically about 10% too narrow.", "With spin–orbit coupling a gap in r²SCAN is usually too narrow, so it needn't be nearer the real one than the gap without."], "caution": "Some of these results are doubtful; see the notes after them.", "structure": {"cell": {"a": 6.419, "b": 3.884, "c": 7.683}, "sites": [["Pb", "4c", 0.2445, 0.25, 0.1043], ["F", "4c", 0.0271, 0.25, 0.8482], ["F", "4c", 0.1406, 0.25, 0.4362]], "relaxed_in": "r²SCAN", "starting_structure": "a measured one from the Crystallography Open Database"}, "values": {"electron_frohlich_coupling": 4.63, "electron_polaron_binding_meV": 193, "electron_polaron_mass_m_e": 2.8, "hole_frohlich_coupling": 6.64, "hole_polaron_binding_meV": null, "hole_polaron_mass_m_e": null, "mean_longitudinal_polar_phonon_meV": 39}, "ground_state": {"method": "r²SCAN", "program": "dft", "energy_above_hull_meV_per_atom": 0, "magnetic_order": "none"}, "notes_on_the_results": {"notes": ["ε∞ is 3.43 and ε₀ is 39.9, and 1/ε∞ − 1/ε₀, as a mean over directions, is 0.265. The longitudinal polar modes that screen most lie between 36 and 45 meV.", "Electrons, at Γ: the conductivity mass is 0.86, and α uses ⟨√m⟩² = 0.86. Summed over the polar modes, α is 4.63, and with a mean phonon of 39 meV the length √(ħ/2mω) is 10.7 Å. The polaron is bound by 193 meV, and its mass is 2.8. Another valley at a point near k = (0.49, 0, 0), 0.10 eV further from the gap, is left out.", "Holes, at a point near k = (0, 0.36, 0): the conductivity mass is 1.8, and α uses ⟨√m⟩² = 1.8. Summed over the polar modes, α is 6.64, and with a mean phonon of 39 meV the length √(ħ/2mω) is 7.5 Å. The polaron is bound by 295 meV, and its mass is 19. The polaron's binding and mass count as no value, since so strongly coupled a carrier may well trap itself and hop, which a large polaron's model doesn't describe."]}, "run_times": {"this_property": ["r²SCAN DFPT Γ-point phonons, permittivity and Born charges with their ground state (12 atoms, 54 k-points, further k-points of its own for the field's response): 23 s on 16 vCPUs (Intel Xeon).", "r²SCAN single point with band energies, 5 runs (12 atoms, 54 k-points): from 10 s (bands at 1 k-point) to 22 s (bands at 56 k-points) on 4 vCPUs (Intel Xeon), summing to 73 s.", "r²SCAN single point with band energies (12 atoms, 54 k-points, bands at 99 k-points): 5 s on 16 vCPUs (AMD EPYC).", "Together these used 12 vCPU-minutes."]}}